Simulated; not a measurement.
{"formula": "BiB3O6", "space_group": "Pca2_1", "property": "orbital make-up of the electronic states", "method": {"name": "r²SCAN, with Löwdin's projections of the states", "program": "our DFT code", "known_error": "In our tests on 61 crystals, our DFT code and VASP agreed within 0.05 eV on a centre and 1 point on a share nine times in ten, but another choice of orbitals often changes a share by 10 to 60% of itself, and typically moves a centre by 0.1 eV, or by 0.3 for an early metal's d and 0.7 for a metal's p."}, "notes": ["Our DFT code projects the states on free atoms' orbitals, made orthogonal by Löwdin's method, and our own script averages over energy, so counts and shares are approximate.", "A shell's centre is the mean energy of the middle 80% of its filled states, over all its element's atoms, and its marks are the means around their 10% and 90% points. Its count includes its share of the bonds, so a formally empty shell has one too.", "What a shell has below the lowest energy that is counted, as in the 2s bands of N, O and F, is left out, so its count can be short.", "Energies are from the valence-band top, and states are counted down to −12 eV, or −17 for Bi 6s. A shell may have gaps between its marks, so its centre is a mean and needn't be a level. Weight in a distant band can pull a mark far out, and the centre too.", "The shares of the highest filled and the lowest empty state are means over any states that are degenerate with them. Those within 0.3 eV can differ, since a flatter band nearby can outweigh that state.", "The rest of the states lies in shells that aren't named, such as most elements' outer s, or in no orbital, as between the atoms.", "These states are calculated without spin–orbit coupling, which would split Bi 6p.", "The remaining notes are on the crystal's structure and ground state.", "With spin–orbit coupling a gap in r²SCAN is usually too narrow, so it needn't be nearer the real one than the gap without."], "values": {"filled_shells": {"Bi 6s": {"electrons_per_atom": 1.9, "centre_eV": -8.23, "lower_mark_eV": -10.1, "upper_mark_eV": -1.4}, "Bi 6p": {"electrons_per_atom": 1.2, "centre_eV": -3.78, "lower_mark_eV": -6.3, "upper_mark_eV": -1.4}, "B 2p": {"electrons_per_atom": 1.1, "centre_eV": -6.06, "lower_mark_eV": -8.5, "upper_mark_eV": -3.0}, "O 2p": {"electrons_per_atom": 4.9, "centre_eV": -3.61, "lower_mark_eV": -8.1, "upper_mark_eV": -0.8}}, "shares_within_0.3_eV_of_the_valence_band_top_percent": {"O 2p": 87, "Bi 6s": 8, "Bi 6p": 2, "B 2p": 1, "the rest": 2}, "shares_within_0.3_eV_of_the_conduction_band_bottom_percent": {"Bi 6p": 72, "O 2p": 11, "B 2p": 3, "Bi 6s": 2, "the rest": 11}, "shares_of_the_highest_filled_state_percent": {"O 2p": 86, "Bi 6s": 10, "Bi 6p": 2, "B 2p": 1, "the rest": 2}, "shares_of_the_lowest_empty_state_percent": {"Bi 6p": 74, "O 2p": 11, "B 2p": 4, "Bi 6s": 4, "the rest": 7}}, "structure": {"cell": {"a": 18.464, "b": 4.461, "c": 4.288}, "sites": [["Bi", "4a", 0.1622, 0.1548, 0], ["B", "4a", 0.0016, 0.8245, 0.0808], ["B", "4a", 0.0723, 0.6717, 0.5529], ["B", "4a", 0.2128, 0.634, 0.5298], ["O", "4a", 0.0181, 0.8722, 0.7263], ["O", "4a", 0.0602, 0.3617, 0.628], ["O", "4a", 0.0679, 0.7365, 0.2231], ["O", "4a", 0.1458, 0.7572, 0.6621], ["O", "4a", 0.2116, 0.3093, 0.5374], ["O", "4a", 0.2244, 0.7466, 0.2114]], "relaxed_in": "r²SCAN", "starting_structure": "a calculated one from the Materials Project"}, "ground_state": {"method": "r²SCAN", "program": "our DFT code", "energy_above_hull_meV_per_atom": 0, "magnetic_order": "none"}, "notes_on_the_results": {"notes": ["The remaining notes are on the crystal's structure and ground state.", "Without spin–orbit coupling, a wide gap in r²SCAN of an oxide of Bi is typically within about 10% of the measured edge of absorption."]}, "run_times": {"this_property": ["Our DFT code, r²SCAN single point with density of states (40 atoms, 108 k-points, 507-point k-mesh for the density of states): 87 s on 16 vCPUs (AMD EPYC)."]}}